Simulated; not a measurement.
{"formula": "Sr4SnTe5", "space_group": "I4/mmm", "property": "Mössbauer parameters", "of": {"nucleus": "119Sn"}, "method": {"name": "r²SCAN+rVV10", "program": "dft", "known_error": "In our tests its isomer shifts missed 27 measured ones by 0.12 mm/s on average, and its splittings were typically a quarter off, and too large for tin(II)."}, "notes": ["The parameters are for atoms at rest. Velocities are for the γ ray of 23.87 keV. The splitting has the sign of eQVzz, for the excited level's tabulated quadrupole moment Q of −132 mb (Stone, IAEA, INDC(NDS)-0833, 2021).", "The isomer shift is against CaSnO₃ or SnO₂, from the density at the nucleus by a straight line that is fitted to the measured shifts of 27 sites. How well it ranks similar crystals hasn't been tested.", "Spin–orbit coupling is left out, which can move the gradients at and beside Sn and Te. In our tests it moved some heavy elements' by next to nothing, and Bi's in Bi₂Se₃ by over half.", "The remaining notes are on the crystal's structure and ground state.", "Without spin–orbit coupling, a narrow gap in r²SCAN+rVV10 of a compound of Sb, Te, Hg or Tl can be too wide as well as too narrow.", "With spin–orbit coupling a gap in r²SCAN+rVV10 is usually too narrow, so it needn't be nearer the real one than the gap without."], "structure": {"cell": {"a": 4.669, "c": 33.121}, "sites": [["Sr", "4e", 0, 0, 0.1994], ["Sr", "4e", 0, 0, 0.4011], ["Sn", "2a", 0, 0, 0], ["Te", "2b", 0, 0, 0.5], ["Te", "4e", 0, 0, 0.0978], ["Te", "4e", 0, 0, 0.3002]], "relaxed_in": "r²SCAN+rVV10", "starting_structure": "a calculated one from the Alexandria database"}, "values": {"sites": {"Sn": {"isomer_shift_mm_per_s": 3.7, "quadrupole_splitting_mm_per_s": -0.09, "Vzz_1e21_V_per_m2": 1.13, "asymmetry": 0, "Vzz_axis": "along c (towards a neighbouring Te)"}}}, "ground_state": {"method": "r²SCAN+rVV10", "program": "dft", "energy_above_hull_meV_per_atom": 20, "magnetic_order": "none"}, "notes_on_the_results": {"notes": ["By Löwdin's projections, Sn's valence shell holds 1.91 s and 1.78 p electrons, of which the p orbital along the axis of Vzz holds 0.58 electrons, and the two across it 0.60 each on average. These counts move charge from anions to cations, so they compare only between sites with like neighbours, and to about 0.03 electron. In our tests an imbalance of under 0.2 electron followed the gradient poorly. In a few test crystals an s electron was worth about +3.6 mm/s of shift, and a p electron −0.4."]}, "run_times": {"this_property": ["r²SCAN+rVV10 single point with electric field gradients (10 atoms, 128 k-points): 21 s on 4 vCPUs (AMD EPYC).", "r²SCAN+rVV10 single point (10 atoms, 128 k-points): 26 s on 4 vCPUs (AMD EPYC).", "Together these used 3.1 vCPU-minutes."]}}